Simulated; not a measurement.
{"formula": "NaCo2(SeO4)2(OH)·H2O", "space_group": "Cm", "property": "magnetic ordering temperature, exchange couplings and magnons", "method": {"name": "r²SCAN+U (U = 2.3 eV on Co) fit to collinear orders' energies, with a classical Monte Carlo", "program": "The DFT code and UppASD 6.0.2", "known_error": "On oxides and fluorides with a U it was mostly too low, and came within a quarter of the measured ordering temperature for 7 of 9 in our first test but only 1 of 11 in a second, where it gave 0.1 to 2 times the measured one, and it was far too high for a ferromagnetic iodide."}, "notes": ["The couplings are from the energies of collinear orders, with the relaxed crystal held. 15 runs were made, in cells of up to 36 atoms. The k-meshes have 30 to 63 points.", "The magnons are from linear spin-wave theory without anisotropy.", "The Curie–Weiss temperature is much rougher than an ordering temperature, and can have the wrong sign where couplings compete.", "A coupling's neighbours are the number of such pairs that an atom of its first site has, on average.", "With the same couplings, quantum spins S would have mean-field and Curie–Weiss temperatures (S + 1)/S times as large as these classical ones.", "With a U the couplings and magnons may still be too strong. Classical spins order too low, which can hide that in the temperature.", "The remaining notes are on the crystal's structure and ground state.", "In our tests on oxides, the gap in r²SCAN with a U missed measured ones by 0.5 eV on average, and was about as often too wide as too narrow.", "r²SCAN+U can choose the wrong magnetic order, or give one to a crystal that really has none."], "structure": {"cell": {"a": 8.902, "b": 6.393, "c": 7.54, "beta": 114.96}, "sites": [["Na", "2a", -0.0005, 0, -0.0016], ["Co", "4b", 0.2475, 0.2471, 0.5017], ["H", "2a", 0.1824, 0, 0.7195], ["H", "2a", 0.8096, 0, 0.2727], ["H", "2a", 0.9807, 0, 0.4855], ["Se", "2a", 0.4112, 0, 0.2041], ["Se", "2a", 0.5885, 0, 0.7957], ["O", "2a", 0.149, 0, 0.5788], ["O", "2a", 0.2651, 0, 0.9845], ["O", "2a", 0.3178, 0, 0.3568], ["O", "2a", 0.6852, 0, 0.6461], ["O", "2a", 0.734, 0, 0.0163], ["O", "2a", 0.8462, 0, 0.4149], ["O", "4b", 0.028, 0.2877, 0.2472], ["O", "4b", 0.4725, 0.2127, 0.7512]], "relaxed_in": "r²SCAN+U (U = 2.3 eV on Co)", "starting_structure": "a calculated one from the Materials Project"}, "values": {"neel_temperature_K": 5.6, "mean_field_temperature_K": 11, "curie_weiss_temperature_K": -13, "model_keeps_the_order": true, "magnon_bandwidth_meV": 1.9, "fastest_magnon_speed_km_per_s": 0.85, "slowest_magnon_speed_km_per_s": 0.24, "mean_spins_with_what_they_induce_μB": {"Co": 3.0}, "chief_couplings": [{"pair": "Co–Co", "distance_Å": 3.16, "neighbours": 1, "spins": "opposed", "J_meV": -1.17}, {"pair": "Co–Co", "distance_Å": 3.23, "neighbours": 1, "spins": "opposed", "J_meV": -0.57}, {"pair": "Co–Co", "distance_Å": 4.45, "neighbours": 2, "spins": "parallel", "J_meV": -0.06}, {"pair": "Co–Co", "distance_Å": 5.48, "neighbours": 2, "spins": "opposed", "J_meV": -0.63}, {"pair": "Co–Co", "distance_Å": 6.39, "neighbours": 2, "spins": "parallel", "J_meV": -0.07}, {"pair": "Co–Co", "distance_Å": 6.95, "neighbours": 2, "spins": "opposed", "J_meV": -0.02}]}, "ground_state": {"method": "r²SCAN+U", "program": "dft", "energy_above_hull_meV_per_atom": 0, "magnetic_order": "antiferromagnetic"}, "notes_on_the_results": {"notes": ["They are fitted to E = −Σ J e·e over pairs of unit vectors, so a positive J favours parallel spins. There are 7 couplings, out to 7.0 Å, which take in those of longer bonds. Of the couplings, 1 is too small to tell from none, and taken as none. The fit misses the energies by 0.02 meV per spin, where those energies span 3.1 meV per spin.", "All of one atom's couplings add up to: Co +2.79 meV. In such a sum each counts as positive where it favours this order. In the model, parallel spins lie 3.0 meV per spin above this order, with the structure held.", "In the model this order is stable against every small turn, so no spiral, canting or other order lies lower."]}, "run_times": {"this_property": ["r²SCAN+U single point, 14 runs (spin-polarised): from 8 s to 53 s (both of those: 36 atoms, 30 k-points) on 16 vCPUs, summing to 6.8 min.", "r²SCAN+U single point (18 atoms, 63 k-points, spin-polarised): 59 s on 4 vCPUs (Intel Xeon).", "UppASD, classical Heisenberg Monte Carlo temperature scan with the model's ground state and spin waves (4 spins and 20 couplings per cell, supercells of some thousands of spins): 25 s on 16 vCPUs (Intel Xeon).", "Together these used 2.0 vCPU-hours."]}}